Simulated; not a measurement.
{"formula": "CaPdGa11", "space_group": "C2/m", "property": "plasma frequency and Fermi velocity", "method": {"name": "r²SCAN", "program": "The DFT code and BoltzTraP2 26.3.1", "known_error": "In our tests on 28 metals, its plasma frequencies missed the measured ones by 13% in the median and were mostly too high, most of all in the magnets Fe and FeSn, at 1.7 and 2.6 times the measured."}, "notes": ["BoltzTraP2 interpolated the bands from 5420 irreducible k-points. The sums over the Fermi surface are at 300 K, without spin–orbit coupling. The plasma frequency is Drude's, unscreened. All electrons are taken to have one mean free path λ, which isn't calculated. Correlations that make electrons heavier are left out."], "values": {"plasma_frequency_eV": 5.78, "rms_fermi_velocity_1e5_m_per_s": 8.67, "resistivity_times_mean_free_path_1e-16_ohm_m2": 13.8, "lowest_plasma_frequency_eV": 5.17, "highest_plasma_frequency_eV": 6.4, "resistivity_times_mean_free_path_along_best_axis_1e-16_ohm_m2": 11.9, "resistivity_times_mean_free_path_along_worst_axis_1e-16_ohm_m2": 15.8}, "structure": {"cell": {"a": 5.172, "b": 12.174, "c": 8.117, "beta": 111}, "sites": [["Ca", "2a", 0, 0, 0], ["Pd", "2c", 0, 0, 0.5], ["Ga", "2d", 0, 0.5, 0.5], ["Ga", "4e", 0.25, 0.25, 0], ["Ga", "8j", 0.1064, 0.3897, 0.2332], ["Ga", "8j", 0.1622, 0.1766, 0.3646]], "relaxed_in": "r²SCAN", "starting_structure": "a calculated one from the Alexandria database"}, "ground_state": {"method": "r²SCAN", "program": "dft", "energy_above_hull_meV_per_atom": 135, "magnetic_order": "none"}, "notes_on_the_results": {"notes": ["The plasma frequency is 6.40 eV at 20° from c, 5.70 at 20° from the normal to the bc plane and 5.17 along b, with a root mean square of 5.78. On their own k-mesh, these sums have 0.31 states per eV and atom at the Fermi level.", "The resistivity times λ is 11.9 × 10⁻¹⁶ Ω m² at 4° from [10−1], 14.3 at 22° from the normal to the bc plane and 15.8 along b, with a harmonic mean of 13.8."]}, "run_times": {"this_property": ["r²SCAN single point with band energies, 11 runs (13 atoms, 192 k-points): from 14 s (bands at 98 k-points) to 62 s (bands at 1,807 k-points) on 16 vCPUs, summing to 6.2 min.", "BoltzTraP2, band interpolation and Boltzmann transport, 4 runs (13 atoms, 7 bands): from 10 s (98 irreducible k-points) to 26 s (1,918 irreducible k-points) on 4 vCPUs (AMD EPYC), summing to 57 s.", "BoltzTraP2, band interpolation and Boltzmann transport (13 atoms, 7 bands, 5,420 irreducible k-points): 1.7 min on 32 vCPUs (AMD EPYC).", "Together these used 2.6 vCPU-hours."]}}